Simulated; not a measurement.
{"formula": "LiBi2InO6", "space_group": "R3", "property": "effective masses", "method": {"name": "r²SCAN without spin–orbit coupling or phonons, as the bare bands' conductivity masses, averaged over each edge's carriers at 300 K", "program": "The DFT code and BoltzTraP2 26.3.1", "known_error": "In our tests against HSE06 with spin–orbit coupling, r²SCAN's mean masses were 8% off for the electrons of 12 semiconductors and 13% off for the holes of nine, which were mostly too light."}, "notes": ["A carrier's mass is the harmonic mean over directions.", "The distance to the next band is the least at one k-point, among the states within 0.1 eV of the edge.", "Spin–orbit coupling on its heavy atoms can change the masses markedly.", "Coordinates of k are in the reciprocal axes of the conventional cell.", "The remaining notes are on the crystal's structure and ground state.", "The gap of an oxide of Zn, Cd, In or tetravalent Sn in r²SCAN is often half the real one."], "values": {"electron_mass_mₑ": 1.4, "electron_masses_by_direction_mₑ": {"in the ab plane": 1.6, "along c": 1.1}, "electron_density_of_states_mass_mₑ": 3.3, "effective_density_of_conduction_states_at_300_K_per_cm3": 1.5e+20, "conduction_bottom_at": "zone-boundary point k = (0.5, 0, 0.5)", "distance_to_the_next_conduction_band_eV": 2.73, "hole_mass_mₑ": 2.7, "hole_masses_by_direction_mₑ": {"in the ab plane": 3.6, "along c": 1.8}, "hole_density_of_states_mass_mₑ": 9.5, "effective_density_of_valence_states_at_300_K_per_cm3": 7.3e+20, "valence_top_at": "near k = (0.02, 0.32, 1.35)", "distance_to_the_next_valence_band_eV": 1.3}, "structure": {"cell": {"a": 5.592, "c": 14.928}, "sites": [["Li", "3a", 0, 0, 0], ["Bi", "3a", 0, 0, 0.2285], ["Bi", "3a", 0, 0, 0.7184], ["In", "3a", 0, 0, 0.5114], ["O", "9b", 0.014, 0.6748, 0.7845], ["O", "9b", 0.0217, 0.2946, 0.6208]], "relaxed_in": "r²SCAN", "starting_structure": "a calculated one from the Alexandria database"}, "ground_state": {"method": "r²SCAN", "program": "dft", "energy_above_hull_meV_per_atom": 69, "magnetic_order": "none"}, "run_times": {"this_property": ["r²SCAN single point with band energies, 2 runs (10 atoms, 4×4×4 k-mesh): 14 s (bands at 1 k-point) and 18 s (bands at 74 k-points) on 4 vCPUs (Intel Xeon).", "r²SCAN single point with band energies, 4 runs (10 atoms, 4×4×4 k-mesh): from 11 s (bands at 262 k-points) to 14 s (bands at 320 k-points) on 16 vCPUs (Intel Xeon), summing to 49 s.", "BoltzTraP2, band interpolation and Boltzmann transport (10 atoms, 2 bands, 571 irreducible k-points): 5 s on 4 vCPUs (Intel Xeon).", "Together these used 16 vCPU-minutes."]}}